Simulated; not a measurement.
{"formula": "PdZrF6", "space_group": "R-3", "property": "relaxed structure and formation energy", "method": {"name": "r²SCAN", "program": "dft", "known_error": "On oxides and halides in our tests, it missed measured formation enthalpies by 0.07 eV per atom and volumes by 1% on average. Its competing phases and elements may have used any of our builds. Put on one zero, their energies agreed within 0.13 meV per atom in nine of ten, but about one magnetic run in fifty ended in another state."}, "notes": ["A learned potential took the relaxation's first steps, and DFT finished it. No distortion of lower symmetry was looked for, except any that an order of spins or orbitals brings, so the crystal may be unstable against one.", "The hull is built from a list of measured and predicted phases of these elements, in the same method. Most of those were relaxed by a learned potential and then loosely by DFT, which in a few left the potential's cell as it was.", "In our tests the cohesive energies of 22 transition metals missed by 0.4 eV per atom on average, and a compound carries its elements' errors in proportion.", "The formation energy is relative to fcc Pd (ferromagnetic in r²SCAN, unlike the real metal; the moments lower that metal by about 10 meV per Pd atom), ω-Zr (lower in r²SCAN than its usual form) and F₂ molecules.", "Its gap is called direct or indirect in the zone of the magnetic cell, which is twice as large as the crystal's primitive cell and folds its bands.", "r²SCAN can choose the wrong magnetic order, or give one to a crystal that really has none."], "caution": "Some of these results are doubtful; see the notes after them.", "values": {"formation_energy_eV_per_atom": -3.018, "energy_above_hull_meV_per_atom": 40, "cohesive_energy_eV_per_atom": 4.9, "band_gap_eV": 2.55, "gap_is_direct": false, "least_direct_gap_eV": 2.59, "density_g_per_cm3": 4.2, "volume_Å3_per_atom": 15.4, "magnetic_order": "antiferromagnetic", "kind_of_order_is_decided_in_this_method": true, "net_moment_μB_per_formula_unit": 0.0, "dimensions_of_bonding": 3, "is_polar": false, "nearest_neighbours_Å": {"Zr–F": 2.02, "Pd–F": 2.17}, "neighbours": {"Pd": "6 F at 2.17 Å [PdF₆ octahedron]", "Zr": "6 F at 2.02 Å [ZrF₆ octahedron]", "F": "1 Zr at 2.02 Å and 1 Pd at 2.17 Å (Zr–F–Pd 142°)"}, "shortest_distances_of_other_pairs_Å": {"Pd–Zr": 3.96}, "lowest_mixture_of_other_formulas": [{"formula": "ZrF4", "space_group": "P2_1/c", "share_of_atoms": 0.625, "formation_energy_eV_per_atom": -4.045, "structure_is_from": "the Materials Project"}, {"formula": "PdF2", "space_group": "Pa-3", "share_of_atoms": 0.375, "formation_energy_eV_per_atom": -1.412, "structure_is_from": "the Materials Project"}], "energy_above_that_mixture_meV_per_atom": 40}, "structure": {"cell": {"a": 5.379, "c": 14.744}, "sites": [["Pd", "3a", 0, 0, 0], ["Zr", "3b", 0, 0, 0.5], ["F", "18f", 0.0121, 0.3808, 0.2461]], "relaxed_in": "r²SCAN", "before_relaxation": {"source": "a calculated one from the Materials Project", "space_group": "R-3", "cell": {"a": 5.356, "c": 14.671}, "sites": [["Pd", "3a", 0, 0, 0], ["Zr", "3b", 0, 0, 0.5], ["F", "18f", 0.0127, 0.3753, 0.2465]]}}, "notes_on_the_results": {"notes": ["Through its 6 F, Pd shares corners with 6 Zr. Through its 6 F, Zr shares corners with 6 Pd.", "The PdF₂ in the mixture lies 2 meV per atom below its usual form, which is in space group P4_2/mnm (COD 2310524).", "Another structure of this formula, one built by analogy with a form of NiZrF₆, in space group Fm-3m, lies 7 meV per atom above the crystal.", "The relaxed crystal is itself among the listed phases, one from the Materials Project, and the Materials Project or the COD lists a sample in its space group.", "Without a U, the gap in r²SCAN of a compound with moments on an open d shell can be several times too narrow."]}, "run_times": {"relaxation_and_ground_state": ["r²SCAN single point, 9 runs: from 4 s (8 atoms, 98 k-points, spin-polarised) to 46 s (16 atoms, 200 k-points, spin-polarised) on 4 vCPUs, summing to 1.8 min.", "r²SCAN single point, 2 runs (16 atoms, spin-polarised, light settings): 8 s (64 k-points) and 10 s (54 k-points) on 16 vCPUs (AMD EPYC).", "r²SCAN relaxation (8 atoms, 98 k-points, spin-polarised, 8 steps): 21 s on 4 vCPUs (Intel Xeon Platinum 8259CL).", "r²SCAN single point with band energies, 3 runs (16 atoms, 200 k-points, spin-polarised): from 22 s (bands at 15 k-points) to 33 s (bands at 145 k-points) on 16 vCPUs (AMD EPYC), summing to 79 s.", "Together these used 35 vCPU-minutes."]}}